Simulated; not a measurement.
{"formula": "Cu5Zn2", "space_group": "C2/c", "property": "orbital make-up of the electronic states", "method": {"name": "r²SCAN, with Löwdin's projections of the states", "program": "our DFT code", "known_error": "In our tests on 61 crystals, our DFT code and VASP agreed within 0.05 eV on a centre and 1 point on a share nine times in ten, but another choice of orbitals often changes a share by 10 to 60% of itself, and typically moves a centre by 0.1 eV, or by 0.3 for an early metal's d and 0.7 for a metal's p."}, "notes": ["Our DFT code projects the states on free atoms' orbitals, made orthogonal by Löwdin's method, and our own script averages over energy, so counts and shares are approximate.", "A shell's centre is the mean energy of the middle 80% of its filled states, over all its element's atoms, and its marks are the means around their 10% and 90% points. Its count includes its share of the bonds, so a formally empty shell has one too.", "In our tests against measurement (in arXiv:1505.05245 and arXiv:2007.11150), r²SCAN put the d states of Zn and Cd 1.6 to 3.2 eV too high.", "Energies are from the Fermi level, and states are counted down to −12 eV, or −17 for Zn 3d. A shell may have gaps between its marks, so its centre is a mean and needn't be a level. Weight in a distant band can pull a mark far out, and the centre too.", "Densities of states are of both spins, and are converged to about 5%, except beside narrow peaks and in dips. Those at the Fermi level are averaged over about 0.1 eV, so beside a steep edge they take in its tail."], "caution": "Some of these results are doubtful; see the notes after them.", "values": {"filled_shells": {"Cu 3d": {"electrons_per_atom": 9.8, "centre_eV": -3.19, "lower_mark_eV": -4.5, "upper_mark_eV": -2.1}, "Zn 3d": {"electrons_per_atom": 10.0, "centre_eV": -7.74, "lower_mark_eV": -8.1, "upper_mark_eV": -7.1}}, "states_at_the_fermi_level_per_eV_per_atom": 0.24, "mean_states_per_eV_per_atom_in_ranges_from_the_fermi_level": {"−1.5 to 0 eV": 0.33, "−0.3 to 0 eV": 0.26, "0 to 0.3 eV": 0.25, "0 to 1.5 eV": 0.25}, "shares_at_the_fermi_level_percent": {"Cu 3d": 22, "Zn 3d": 1, "the rest": 77}, "states_at_the_fermi_level_per_eV_per_atom_of_its_element": {"Cu 3d": 0.075, "Zn 3d": 0.007}}, "structure": {"cell": {"a": 11.442, "b": 4.412, "c": 6.656, "beta": 93.46}, "sites": [["Cu", "4e", 0, 0.1693, 0.25], ["Cu", "8f", 0.1439, 0.1693, 0.9649], ["Cu", "8f", 0.2145, 0.3292, 0.3191], ["Zn", "8f", 0.0751, 0.3263, 0.6057]], "relaxed_in": "r²SCAN", "starting_structure": "a calculated one from the Alexandria database"}, "ground_state": {"method": "r²SCAN", "program": "our DFT code", "energy_above_hull_meV_per_atom": 8, "magnetic_order": "none"}, "notes_on_the_results": {"notes": ["Within 1.5 eV of the Fermi level the density of states, per eV and atom and averaged over about 0.1 eV, is highest (0.43) at the lower end of that range. Within 1.5 eV of the Fermi level it is lowest (0.23) at the upper end of that range.", "The rest of the states lies in shells that aren't named, such as most elements' outer s, or in no orbital, as between the atoms. At the Fermi level it is so large that the named shells are a poor description. Most metals' empty p shells aren't projected on, so their neighbours' counts and shares take in part of that weight."]}, "run_times": {"this_property": ["Our DFT code, r²SCAN single point with density of states (14 atoms, 486 k-points, 2,560-point k-mesh for the density of states): 78 s on 16 vCPUs (AMD EPYC)."]}}